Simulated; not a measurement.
{"formula": "K2AgPSe4", "space_group": "Fddd", "property": "effective masses", "method": {"name": "r²SCAN+rVV10 without spin–orbit coupling or phonons, as the bare bands' conductivity masses, averaged over each edge's carriers at 300 K", "program": "The DFT code and BoltzTraP2 26.3.1", "known_error": "In our tests against HSE06 with spin–orbit coupling, r²SCAN's mean masses were 8% off for the electrons of 12 semiconductors and 13% off for the holes of nine, which were mostly too light."}, "notes": ["A carrier's mass is the harmonic mean over directions.", "The distance to the next band is the least at one k-point, among the states within 0.1 eV of the edge.", "Coordinates of k are in the reciprocal axes of the conventional cell.", "The remaining notes are on the crystal's structure and ground state.", "r²SCAN+rVV10 puts Cu's and Ag's filled d levels too high, so such a compound's gap is typically 0.6 to 1.1 eV too narrow, and can close."], "structure": {"origin_choice": 2, "cell": {"a": 6.545, "b": 12.809, "c": 21.884}, "sites": [["K", "16g", 0.125, 0.125, 0.4397], ["Ag", "8a", 0.125, 0.125, 0.125], ["P", "8b", 0.125, 0.125, 0.625], ["Se", "32h", 0.0708, 0.275, 0.934]], "relaxed_in": "r²SCAN+rVV10", "starting_structure": "a calculated one, made by putting other elements into a structure from the Materials Project or the Crystallography Open Database and relaxing it with the learned potential PET-OMat"}, "values": {"electron_mass_mₑ": 0.56, "electron_masses_by_direction_mₑ": {"along b": 0.49, "along c": 0.49, "along a": 0.79}, "electron_density_of_states_mass_mₑ": 0.53, "effective_density_of_conduction_states_at_300_K_per_cm3": 9.7e+18, "conduction_bottom_at": "Γ", "distance_to_the_next_conduction_band_eV": 0.75, "hole_mass_mₑ": 1.3, "hole_masses_by_direction_mₑ": {"along a": 0.69, "along b": 2.0, "along c": 3.0}, "hole_density_of_states_mass_mₑ": 2.1, "effective_density_of_valence_states_at_300_K_per_cm3": 7.5e+19, "valence_top_at": "near k = (0.48, 0, 0)", "distance_to_the_next_valence_band_eV": 0.08}, "ground_state": {"method": "r²SCAN+rVV10", "program": "dft", "energy_above_hull_meV_per_atom": 22, "magnetic_order": "none"}, "run_times": {"this_property": ["r²SCAN+rVV10 single point with band energies, 5 runs (16 atoms, 24 k-points): from 20 s (bands at 37 k-points) to 68 s (bands at 252 k-points) on 16 vCPUs (Intel Xeon), summing to 3.2 min.", "r²SCAN+rVV10 single point with band energies (16 atoms, 24 k-points, bands at 1 k-point): 14 s on 4 vCPUs (Intel Xeon).", "BoltzTraP2, band interpolation and Boltzmann transport (16 atoms, 6 bands, 436 irreducible k-points): 6 s on 4 vCPUs (AMD EPYC).", "Together these used 52 vCPU-minutes."]}}